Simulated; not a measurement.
{"series": "addition to dangling bonds, as the face changes (reaction: SiH₂(g) → SiH₂*; crystal: Ge; cover of the other sites: H)", "what_changes": "the face", "about": "These values are gathered from the members' own records, and the series may have further members that aren't given here. A pair of members is compared in the methods that have both. The methods disagree on it if two put it in opposite orders, each by more than any stated margin, and it's otherwise too close to tell if one is within that margin. Signs are counted likewise. A percentage is null where the mean size is within the margin. Agreement between methods doesn't show that they're right.", "quantities": [{"quantity": "the largest rise on the whole way from the reactants to the products, any desorption included, in eV", "methods_and_checks": ["Plane-wave PAW DFT on slabs in the DFT code, with no zero-point terms. A learned potential proposed the structures, r²SCAN+rVV10 converged them, and any other method is a single point on those. This sort of step missed our check against measurements. Against the measured activation energy of acetylene's sticking on Si(001), with zero-point terms added and the lowest of our mechanisms, r²SCAN+rVV10 was 0.50 eV too low (311% of its size). On the same structures the error was 0.48 eV (302%) in HSE06-D3(BJ), 0.41 eV (255%) in rev-vdW-DF2, 0.01 eV (6%) in RPBE. An apparent activation energy of sticking is only a rough measure of the saddle's energy from the gas. RPBE has no dispersion term, so can put a state that dispersion binds, as it does a large adsorbed molecule, far too high. The methods' agreement is therefore also counted without it. A value “on a cluster” is a hybrid's on the slab, corrected to the named method on a cluster that is cut from it, and so isn't independent of that hybrid's."], "members": [{"member": "(001)-2×1, at the two atoms of one dimer (bare Ge and bare Ge)", "note": "No saddle was found. Its own record lists a doubt.", "r²SCAN+rVV10": 0.0}, {"member": "(110), at two bonded surface atoms (bare Ge and bare Ge)", "note": "No saddle was found. Its own record lists a doubt.", "r²SCAN+rVV10": 0.0}]}, {"quantity": "the reaction energy, in eV", "methods_and_checks": ["Plane-wave PAW DFT on slabs in the DFT code, with no zero-point terms. A learned potential proposed the structures, r²SCAN+rVV10 converged them, and any other method is a single point on those. This sort of step missed our check against measurements. Against the measured activation energy of acetylene's sticking on Si(001), with zero-point terms added and the lowest of our mechanisms, r²SCAN+rVV10 was 0.50 eV too low (311% of its size). On the same structures the error was 0.48 eV (302%) in HSE06-D3(BJ), 0.41 eV (255%) in rev-vdW-DF2, 0.01 eV (6%) in RPBE. An apparent activation energy of sticking is only a rough measure of the saddle's energy from the gas. RPBE has no dispersion term, so can put a state that dispersion binds, as it does a large adsorbed molecule, far too high. The methods' agreement is therefore also counted without it. A value “on a cluster” is a hybrid's on the slab, corrected to the named method on a cluster that is cut from it, and so isn't independent of that hybrid's."], "members": [{"member": "(001)-2×1, at the two atoms of one dimer (bare Ge and bare Ge)", "note": "Its own record lists a doubt.", "r²SCAN+rVV10": -3.32, "HSE06-D3(BJ)": -3.28, "rev-vdW-DF2": -2.76, "RPBE": -2.44, "ωB97M-V on a cluster": -2.98}, {"member": "(110), at two bonded surface atoms (bare Ge and bare Ge)", "note": "Its own record lists a doubt.", "r²SCAN+rVV10": -2.88, "CCSD(T) on a cluster": -2.68, "HSE06-D3(BJ)": -2.85, "rev-vdW-DF2": -2.28, "RPBE": -1.93, "ωB97M-V on a cluster": -2.54}], "agreement": {"margin": 0.03, "all methods but RPBE and ωB97M-V on a cluster and CCSD(T) on a cluster": {"on_each_member's_sign": {"agree": 2, "disagree": 0}, "on_each_pair's_order": {"agree": 1, "disagree": 0}}, "all methods": {"on_each_member's_sign": {"agree": 2, "disagree": 0}, "on_each_pair's_order": {"agree": 1, "disagree": 0}}, "HSE06-D3(BJ) against r²SCAN+rVV10": {"on_each_member's_sign": {"agree": 2, "disagree": 0}, "on_each_pair's_order": {"agree": 1, "disagree": 0}, "mean_difference": 0.035, "mean_absolute_difference_as_percent_of_the_mean_size": 1.1, "mean_absolute_difference_in_changes_between_members_as_percent_of_their_mean_size": 2.3}, "rev-vdW-DF2 against r²SCAN+rVV10": {"on_each_member's_sign": {"agree": 2, "disagree": 0}, "on_each_pair's_order": {"agree": 1, "disagree": 0}, "mean_difference": 0.58, "mean_absolute_difference_as_percent_of_the_mean_size": 18.7, "mean_absolute_difference_in_changes_between_members_as_percent_of_their_mean_size": 9.1}, "RPBE against r²SCAN+rVV10": {"on_each_member's_sign": {"agree": 2, "disagree": 0}, "on_each_pair's_order": {"agree": 1, "disagree": 0}, "mean_difference": 0.915, "mean_absolute_difference_as_percent_of_the_mean_size": 29.5, "mean_absolute_difference_in_changes_between_members_as_percent_of_their_mean_size": 15.9}, "ωB97M-V on a cluster against r²SCAN+rVV10": {"on_each_member's_sign": {"agree": 2, "disagree": 0}, "on_each_pair's_order": {"agree": 1, "disagree": 0}, "mean_difference": 0.34, "mean_absolute_difference_as_percent_of_the_mean_size": 11.0, "mean_absolute_difference_in_changes_between_members_as_percent_of_their_mean_size": 0.0}}}]}